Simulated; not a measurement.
{"formula": "Zr2Pd2Ga3", "space_group": "C2/m", "property": "relaxed structure and formation energy", "method": {"name": "r²SCAN", "program": "dft", "known_error": "On alloys and other crystals with few anions or none in our tests, it missed measured formation enthalpies by 0.05 eV per atom and volumes by 1.5% on average. Its competing phases and elements may have used any of our builds. Put on one zero, their energies agreed within 0.13 meV per atom in nine of ten, but about one magnetic run in fifty ended in another state."}, "notes": ["A learned potential took the relaxation's first steps, and DFT finished it. No distortion of lower symmetry was looked for, except any that an order of spins or orbitals brings, so the crystal may be unstable against one.", "The hull is built from a list of measured and predicted phases of these elements, in the same method. Most of those were relaxed by a learned potential and then loosely by DFT, which in a few left the potential's cell as it was.", "In our tests the cohesive energies of 22 transition metals missed by 0.4 eV per atom on average, and a compound carries its elements' errors in proportion.", "The states at the Fermi level are averaged over about 0.1 eV.", "A label such as Ga1 counts that element's sites, in the structure's order.", "The formation energy is relative to ω-Zr (lower in r²SCAN than its usual form), fcc Pd (ferromagnetic in r²SCAN, unlike the real metal; the moments lower that metal by about 10 meV per Pd atom) and α-Ga.", "Our list of phases has no other structure of this formula, so none was compared."], "values": {"formation_energy_eV_per_atom": -0.7, "energy_above_hull_meV_per_atom": 59, "cohesive_energy_eV_per_atom": 4.71, "band_gap_eV": 0.0, "states_at_fermi_level_per_eV_per_atom": 0.37, "unenhanced_sommerfeld_coefficient_mJ_per_K2_per_mol_of_atoms": 0.86, "density_g_per_cm3": 8.37, "volume_Å3_per_atom": 17.13, "magnetic_order": "none", "dimensions_of_bonding": 3, "is_polar": false, "nearest_neighbours_Å": {"Ga–Ga": 2.52, "Pd–Ga": 2.52, "Zr–Pd": 2.86}, "neighbours": {"Zr": "4 Pd (1 at 2.86, 1 at 2.90 and 2 at 2.91 Å), 8 Ga at 2.91 to 3.26 Å and 3 Zr (2 at 3.43 and 1 at 3.56 Å)", "Pd": "5 Ga (1 at 2.52, 2 at 2.59 and 2 at 2.63 Å) and 4 Zr (1 at 2.86, 1 at 2.90 and 2 at 2.91 Å)", "Ga1": "2 Ga at 2.57 Å, 4 Pd at 2.59 Å and 6 Zr (2 at 3.16 and 4 at 3.20 Å)", "Ga2": "3 Pd (1 at 2.52 and 2 at 2.63 Å), 2 Ga at 2.52 and 2.57 Å and 5 Zr (2 at 2.91, 2 at 3.11 and 1 at 3.26 Å)"}, "shortest_distances_of_other_pairs_Å": {"Pd–Pd": 3.09}, "lowest_mixture_of_other_formulas": [{"formula": "ZrPdGa2", "space_group": "Cmcm", "share_of_atoms": 0.571, "formation_energy_eV_per_atom": -0.718, "structure_is_from": "OQMD"}, {"formula": "ZrPdGa", "space_group": "P2_1/m", "share_of_atoms": 0.429, "formation_energy_eV_per_atom": -0.814, "structure_is_by_analogy": true}], "energy_above_that_mixture_meV_per_atom": 59}, "structure": {"cell": {"a": 9.857, "b": 4.158, "c": 6.429, "beta": 114.46}, "sites": [["Zr", "4i", 0.3521, 0, 0.2221], ["Pd", "4i", 0.3543, 0, 0.7792], ["Ga", "2a", 0, 0, 0], ["Ga", "4i", 0.1064, 0, 0.4391]], "relaxed_in": "r²SCAN", "before_relaxation": {"source": "a calculated one from the Alexandria database", "space_group": "C2/m", "cell": {"a": 9.936, "b": 4.175, "c": 6.489, "beta": 114.28}, "sites": [["Zr", "4i", 0.3521, 0, 0.2214], ["Pd", "4i", 0.3539, 0, 0.7792], ["Ga", "2a", 0, 0, 0], ["Ga", "4i", 0.1068, 0, 0.4401]]}}, "notes_on_the_results": {"notes": ["No lower state came from starting with parallel or opposed spins."]}, "run_times": {"relaxation_and_ground_state": ["The learned potential PET-MAD, first guess at the structure, which DFT may not use (7 atoms): 12 s on 4 vCPUs (Intel Xeon).", "r²SCAN single point, 6 runs (7 atoms): from 6 s (288 k-points, light settings) to 24 s (288 k-points, spin-polarised, light settings) on 4 vCPUs, summing to 83 s.", "r²SCAN single point, 5 runs: from 11 s (7 atoms, 800 k-points) to 19 s (14 atoms, 144 k-points, spin-polarised, light settings) on 16 vCPUs, summing to 72 s.", "r²SCAN relaxation, 2 runs (7 atoms): 7 s (300 k-points, 5 steps) and 14 s (800 k-points, 4 steps) on 16 vCPUs (AMD EPYC).", "r²SCAN single point with band energies (7 atoms, 400 k-points, bands at 488 k-points): 9 s on 16 vCPUs (AMD EPYC).", "Together these used 34 vCPU-minutes."]}}